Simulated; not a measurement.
{"formula": "La4Co3O9", "space_group": "Pnma", "property": "refractive index and optical absorption", "method": {"name": "r²SCAN+U by independent particles, moved to HSE06's gap, without excitons, local fields, phonons or spin–orbit coupling", "program": "dft", "known_error": "We have no test on magnets, and in our tests on 54 other crystals with direct gaps over 1.2 eV, it missed the refractive index measured below the gap by 3% on average."}, "notes": ["In a magnet one shift for all transitions is crude, and those within an ion's own shell, which colour many such crystals, are missing. r²SCAN+U misplaces the f levels of La, so the transitions from or to them are unreliable.", "The onsets share the error of HSE06's gap. In our tests on 44 magnetic insulators of 3d metals, HSE06 missed the measured gap, mostly an edge of absorption, by 0.7 eV on average, and was usually too wide.", "The remaining notes are on the crystal's structure and ground state.", "In our tests on oxides, the gap in r²SCAN with a U missed measured ones by 0.5 eV on average, and was about as often too wide as too narrow.", "r²SCAN+U can choose the wrong magnetic order, or give one to a crystal that really has none."], "structure": {"cell": {"a": 5.471, "b": 28.397, "c": 5.7}, "sites": [["La", "8d", 0.2579, 0.0496, 0.0157], ["La", "8d", 0.2349, 0.1724, 0.9814], ["Co", "4c", 0.2036, 0.25, 0.4422], ["Co", "8d", 0.2489, 0.1102, 0.4993], ["O", "4c", 0.3383, 0.25, 0.1132], ["O", "8d", 0.0147, 0.6187, 0.7377], ["O", "8d", -0.0073, 0.6027, 0.2421], ["O", "8d", 0.2168, 0.6892, 0.0767], ["O", "8d", 0.2616, 0.5305, 0.9313]], "relaxed_in": "r²SCAN+U (U = 2.3 eV on Co)", "starting_structure": "a calculated one from the Materials Project"}, "values": {"refractive_index_at_long_wavelengths": 2.12, "electronic_permittivity": 4.5, "refractive_index_at_589_nm": 2.18, "refractive_index_at_589_nm_by_polarisation": {"along a": 2.15, "along b": 2.19, "along c": 2.19}, "birefringence_at_long_wavelengths": 0.041, "birefringence_at_589_nm": 0.044, "abbe_number": 26, "onset_of_direct_absorption_at_1_per_μm_eV": 3.7, "onset_above_band_gap_eV": 0.42, "onset_of_direct_absorption_at_10_per_μm_eV": 4.65, "direct_absorption_at_589_nm_per_μm": 0, "efficiency_of_an_ideal_solar_cell_0.5_μm_thick_by_direct_absorption_percent": 0.7}, "ground_state": {"method": "r²SCAN+U", "program": "dft", "energy_above_hull_meV_per_atom": 20, "magnetic_order": "antiferromagnetic"}, "notes_on_the_results": {"notes": ["Every transition is moved up by 0.82 eV, which makes the least direct gap 3.28 eV, as in HSE06. That is also its band gap.", "The transition across r²SCAN+U's least direct gap, at Γ, is forbidden or nearly so: its Kane energy 2|p|²/m is under 0.01 eV. The first transition at that point whose mean Kane energy is 1 eV or more lies 2.31 eV higher.", "Direct absorption that is under 1 per μm, but can still matter in a thick piece, begins at the least direct gap of 3.28 eV.", "The polarisations' onsets lie close together: their spread, from where one reaches 1 per μm to where all do, is 0.05 eV.", "Up to 10 eV, the mean ε₂, smoothed by 0.1 eV, has peaks of 0.58 at 4.2 eV and 3.2 at 5.5 eV."]}, "run_times": {"this_property": ["HSE06 single point with band energies (64 atoms, 9 k-points, bands at 3 k-points, spin-polarised): 3.5 min on 32 vCPUs (AMD EPYC).", "r²SCAN+U single point with independent-particle optics (64 atoms, 48 k-points, 24-point k-mesh for the optics, 739 bands, k·p interpolation between the k-points, spin-polarised): 13 min on 16 vCPUs (AMD EPYC).", "r²SCAN+U single point with independent-particle optics (64 atoms, 48 k-points, 1 k-point for the optics, 342 empty bands, spin-polarised): 27 min on 16 vCPUs (AMD EPYC).", "Together these used 12 vCPU-hours."]}}